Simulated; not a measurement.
{"formula": "AsPO4", "space_group": "Pnma", "property": "Seebeck coefficient against doping and temperature", "of": {"carriers": "electrons"}, "method": {"name": "Boltzmann equation at a constant relaxation time, on HSE06's bands with spin–orbit coupling, as our own script fitted them to its levels and r²SCAN's", "program": "Our DFT code and BoltzTraP2 26.3.1"}, "notes": ["BoltzTraP2 interpolated the bands from 188 k-points that symmetry leaves distinct, and misses further points near the edges by about 2 meV.", "Each mass is that of one parabolic band with as many electrons and the same conductivity or Seebeck coefficient.", "The values without an axis are for grains of all orientations side by side.", "While one sign of carrier conducts, the coefficient depends on how the relaxation time changes with energy, and not on its length. The second set of values has scattering in proportion to the density of states, which in doped crystals missed measurements by more, nearly always falling short, and sometimes had the wrong sign.", "The highest power factor is sought among the dopings of 10¹⁷ to 10²¹ per cm³ that give the coefficient the carriers' own sign, and leave the Fermi level within 0.5 eV of the gap.", "Doping only moves the Fermi level in the static crystal's bands, which is crude at 10²¹ per cm³. Phonon drag and polarons are left out, and whether the crystal can be so doped or so heated isn't calculated.", "The remaining notes are on the crystal's structure and ground state.", "The gap in r²SCAN+rVV10 is typically 20 to 30% too narrow, by our tests."], "caution": "Some of these results are doubtful; see the notes after them.", "structure": {"cell": {"a": 8.301, "b": 5.04, "c": 7.108}, "sites": [["As", "4c", 0.2494, 0.25, 0.1998], ["P", "4c", 0.0782, 0.25, 0.819], ["O", "4c", 0.2333, 0.25, 0.9457], ["O", "4c", 0.4208, 0.25, 0.5827], ["O", "8d", 0.0971, 0.0043, 0.6863]], "relaxed_in": "r²SCAN+rVV10", "starting_structure": "a measured one from the Crystallography Open Database"}, "values": {"net_doping_per_cm3": [1e+18, 1e+19, 1e+20, 1e+21], "seebeck_coefficient_microvolt_per_K": {"300 K": [-649, -451, -254, -78], "600 K": [-720, -522, -325, -137], "900 K": [-760, -562, -364, -170]}, "seebeck_coefficient_with_scattering_by_density_of_states_microvolt_per_K": {"300 K": [-624, -427, -234, -57], "600 K": [-689, -491, -293, -97], "900 K": [-722, -524, -326, -128]}, "seebeck_coefficient_by_axis_microvolt_per_K": {"a": {"300 K": [-650, -452, -255, -78], "600 K": [-720, -521, -324, -135], "900 K": [-759, -560, -362, -168]}, "b": {"300 K": [-650, -452, -255, -78], "600 K": [-722, -523, -326, -138], "900 K": [-760, -562, -364, -170]}, "c": {"300 K": [-634, -436, -242, -81], "600 K": [-721, -523, -326, -147], "900 K": [-768, -570, -372, -181]}}, "conductivity_over_relaxation_time_1e18_per_ohm_m_s": {"300 K": [0.022, 0.22, 2.2, 20], "600 K": [0.02, 0.2, 2.0, 19], "900 K": [0.018, 0.18, 1.8, 16]}, "conductivity_over_relaxation_time_by_axis_1e18_per_ohm_m_s": {"a": {"300 K": [0.035, 0.35, 3.5, 33], "600 K": [0.032, 0.32, 3.2, 30], "900 K": [0.028, 0.28, 2.8, 26]}, "b": {"300 K": [0.026, 0.26, 2.6, 24], "600 K": [0.024, 0.24, 2.4, 23], "900 K": [0.021, 0.21, 2.1, 20]}, "c": {"300 K": [0.0055, 0.055, 0.53, 4.5], "600 K": [0.0048, 0.047, 0.47, 4.4], "900 K": [0.0043, 0.043, 0.42, 4.0]}}, "fermi_level_above_the_conduction_band_bottom_eV": {"300 K": [-0.14, -0.08, -0.01, 0.1], "600 K": [-0.32, -0.2, -0.08, 0.08], "900 K": [-0.53, -0.35, -0.17, 0.04]}, "conductivity_mass_in_electron_masses": {"300 K": [1.3, 1.3, 1.3, 1.4], "600 K": [1.4, 1.4, 1.4, 1.5], "900 K": [1.6, 1.6, 1.6, 1.7]}, "seebeck_mass_in_electron_masses": {"300 K": [3.3, 3.3, 3.3, 2.7], "600 K": [2.9, 2.9, 2.9, 2.7], "900 K": [2.6, 2.6, 2.6, 2.4]}, "highest_power_factor_over_relaxation_time_1e10_W_per_m_K2_s": {"300 K": 17, "600 K": 36, "900 K": 48}, "doping_at_that_power_factor_per_cm3": {"300 K": 3e+20, "600 K": 7e+20, "900 K": 9e+20}, "seebeck_coefficient_at_that_power_factor_microvolt_per_K": {"300 K": -165, "600 K": -163, "900 K": -179}, "gap_of_these_bands_eV": 6.47}, "ground_state": {"method": "r²SCAN+rVV10", "program": "our DFT code", "energy_above_hull_meV_per_atom": 0, "magnetic_order": "none"}, "notes_on_the_results": {"notes": ["The bands are r²SCAN's, corrected by a fit to HSE06's own levels at 62 k-points. Near the edges the fit misses a point that is left out of it by about 24 meV, on average.", "The bands have a gap of 6.47 eV, against a gap of 5.46 eV in r²SCAN with spin–orbit coupling.", "Within 0.3 eV of their bottom, the conduction bands have minima at a point near k = (0, 0.39, 0.3) (2 valleys), at the zone-boundary point k = (0, 0.5, 0.5) (one valley, 0.02 eV higher) and at the zone-boundary point k = (0.5, 0, 0.5) (one valley, shared by 2 bands, 0.15 eV higher). Here k is in the reciprocal axes of the conventional cell. Near the valence band's top the fit misses one of HSE06's own levels by 60 meV. Valleys with a barrier of under 15 meV between them count as one.", "The remaining notes are on the crystal's structure and ground state.", "An estimate puts this formula's other structure higher. It rests on a stored DFT result in VASP's r²SCAN+D4, shifted by a fit to the scale of our DFT code's r²SCAN+rVV10. Only the shift depends on a structure that a learned potential relaxed."], "on_the_method": {"known_error": "In our only tests with gaps over 1 eV in r²SCAN, on three oxides and TiCoSb, whose gaps reach 2.2 eV, it fell short of all 14 measured coefficients, typically by a third."}}, "run_times": {"this_property": ["Our DFT code, r²SCAN single point (24 atoms, 36 k-points): 13 s on 4 vCPUs (AMD EPYC).", "Our DFT code, r²SCAN single point (24 atoms, 144 k-points): 14 s on 16 vCPUs (AMD EPYC).", "Our DFT code, r²SCAN single point with band energies, 2 runs (24 atoms, 36 k-points): 8 s (bands at 47 k-points) and 19 s (bands at 81 k-points) on 16 vCPUs (AMD EPYC).", "Our DFT code, r²SCAN single point with band energies (24 atoms, 36 k-points, bands at 14 k-points): 14 s on 4 vCPUs (AMD EPYC).", "Our DFT code, r²SCAN+SOC single point with band energies, 7 runs (24 atoms, 36 k-points): from 17 s (bands at 6 k-points) to 61 s (bands at 72 k-points) on 16 vCPUs (AMD EPYC), summing to 3.7 min.", "Gaussian-process model of a hybrid's correction to the bands, 5 runs: 2 to 6 s each on 4 vCPUs (AMD EPYC), summing to 18 s.", "Our DFT code, HSE06+SOC single point with band energies, 8 runs (24 atoms, 18 k-points, light settings): from 85 s (bands at 6 k-points) to 1.9 min (bands at 9 k-points) on 32 vCPUs (AMD EPYC), summing to 13 min.", "BoltzTraP2, band interpolation and Boltzmann transport (24 atoms, 20 bands, 188 irreducible k-points): 9 s on 4 vCPUs (AMD EPYC).", "BoltzTraP2, band interpolation and search for valleys (24 atoms, 20 bands, 188 irreducible k-points): 3 s on 4 vCPUs (AMD EPYC).", "Together these used 8.3 vCPU-hours."]}}